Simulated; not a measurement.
{"formula": "YCoSi3", "space_group": "Cmmm", "property": "plasma frequency and Fermi velocity", "method": {"name": "r²SCAN", "program": "The DFT code and BoltzTraP2 26.3.1", "known_error": "In our tests on 28 metals, its plasma frequencies missed the measured ones by 13% in the median and were mostly too high, most of all in the magnets Fe and FeSn, at 1.7 and 2.6 times the measured."}, "notes": ["BoltzTraP2 interpolated the bands from 585 irreducible k-points. The sums over the Fermi surface are at 300 K, without spin–orbit coupling. The plasma frequency is Drude's, unscreened. All electrons are taken to have one mean free path λ, which isn't calculated. Correlations that make electrons heavier are left out.", "The remaining notes are on the crystal's structure and ground state.", "r²SCAN puts the magnetic metals Cr, Fe and Co too low in energy beside many of their compounds, so one that has been made can seem unstable, most of all where that element is among its competing phases."], "values": {"plasma_frequency_eV": 3.74, "rms_fermi_velocity_1e5_m_per_s": 4.11, "resistivity_times_mean_free_path_1e-16_ohm_m2": 15.9, "lowest_plasma_frequency_eV": 2.77, "highest_plasma_frequency_eV": 4.3, "resistivity_times_mean_free_path_along_best_axis_1e-16_ohm_m2": 12.2, "resistivity_times_mean_free_path_along_worst_axis_1e-16_ohm_m2": 24.3}, "structure": {"cell": {"a": 3.921, "b": 20.921, "c": 3.962}, "sites": [["Y", "4i", 0, 0.1689, 0], ["Co", "4j", 0, 0.3915, 0.5], ["Si", "4i", 0, 0.4436, 0], ["Si", "4j", 0, 0.0565, 0.5], ["Si", "4j", 0, 0.2846, 0.5]], "relaxed_in": "r²SCAN", "starting_structure": "a calculated one from the Open Quantum Materials Database"}, "ground_state": {"method": "r²SCAN", "program": "dft", "energy_above_hull_meV_per_atom": 9, "magnetic_order": "none"}, "notes_on_the_results": {"notes": ["The plasma frequency is 4.30 eV along a, 3.96 along c and 2.77 along b, with a root mean square of 3.74. On their own k-mesh, these sums have 0.51 states per eV and atom at the Fermi level.", "The resistivity times λ is 12.2 × 10⁻¹⁶ Ω m² along a, 15.1 along c and 24.3 along b, with a harmonic mean of 15.9."]}, "run_times": {"this_property": ["r²SCAN single point with band energies, 5 runs (10 atoms, 280 k-points): from 7 s (bands at 96 k-points) to 17 s (bands at 585 k-points) on 16 vCPUs (AMD EPYC), summing to 65 s.", "BoltzTraP2, band interpolation and Boltzmann transport, 3 runs (10 atoms): from 3 s (5 bands, 96 irreducible k-points) to 4 s (6 bands, 585 irreducible k-points) on 4 vCPUs (AMD EPYC), summing to 11 s.", "Together these used 18 vCPU-minutes."]}}